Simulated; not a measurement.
{"formula": "Zr6PtSe2", "space_group": "P-62m", "property": "optical response and colour of a metal", "method": {"name": "r²SCAN", "program": "dft", "known_error": "In our tests on 21 metals, its reflectance near 633 nm missed the measured one by 4 percentage points in the median, but by 19 to 28 in copper, TiN and AuAl₂, and in an earlier test by 38 in VN."}, "notes": ["The spectrum is that of independent particles, without local fields or spin–orbit coupling. The free electrons' damping isn't calculated, but taken as 0.1 eV. The transitions between bands are smeared by 0.1 eV, and their lifetimes, which would smooth peaks and dips, are left out.", "A reflectance is a flat surface's at normal incidence, and the colour is that of its mirror reflection in daylight. They and ε are means over polarisations. The film is free-standing and has that mean ε, and the sunlight is AM1.5G. The sphere is far smaller than the wavelength, and a value for a range is a mean over photon energy.", "The lowest plasmon is taken as the first energy at which ε₁ rises through zero with an ε₂ under 2, or under 5 if that zero is sharp. The strongest peak of energy loss can lie far higher. Over 8 eV ε₁ often grazes zero, so the plasmon can be many eV wide, and another zero could have counted. Its energy hasn't been tested against measurement."], "values": {"unscreened_plasma_energy_of_free_electrons_eV": 2.96, "least_unscreened_plasma_energy_over_polarisations_eV": 1.55, "polarisation_of_plasmon_and_onset": "along c", "lowest_plasmon_eV": 11.54, "interband_onset_eV": null, "reflectance_percent": {"450 nm": 54, "550 nm": 60, "633 nm": 58, "650 nm": 59}, "permittivity_at_633_nm": {"ε1": -0.89, "ε2": 25}, "interband_ε2": {"0.5 eV": 62, "0.75 eV": 65, "1 eV": 43, "1.25 eV": 34, "1.5 eV": 37, "2 eV": 25, "3 eV": 14, "5 eV": 8.7}, "plasmonic_quality_−ε1/ε2_at_633_nm": 0.04, "colour_CIELAB": {"L*": 81, "a*": -2, "b*": 4, "C*": 5}, "sunlight_absorbed_by_an_opaque_piece_percent": 40, "daylight_through_a_10_nm_film_percent": 19, "width_of_hyperbolic_range_eV": 0.06, "absorption_of_a_small_sphere_in_water_um2_per_um3": {"400 to 700 nm": 14, "700 to 1350 nm": 3.8}, "mean_interband_ε2_from_800_to_2500_nm": 48}, "structure": {"cell": {"a": 7.525, "c": 3.703}, "sites": [["Zr", "3f", 0.4158, 0, 0], ["Zr", "3g", 0.743, 0, 0.5], ["Pt", "1a", 0, 0, 0], ["Se", "2d", "1/3", "2/3", 0.5]], "relaxed_in": "r²SCAN", "starting_structure": "a calculated one from the Alexandria database"}, "ground_state": {"method": "r²SCAN", "program": "dft", "energy_above_hull_meV_per_atom": 50, "magnetic_order": "none"}, "notes_on_the_results": {"notes": ["The free electrons' plasma energy is 2.96 eV (1.5 across c and 4.6 along c). The plasmon is given for light polarised along c, where the crystal conducts best. That polarisation's ε₁ first rises through zero at 0.52 eV, but with an ε₂ of 55 that is too damped to count as a plasmon. The lowest zero that is sharp, or has little loss, is the plasmon at 11.54 eV.", "Up to 8 eV, the mean ε₂ of the transitions between bands has a local peak of 68 at 0.7 eV. For light polarised along c, the ε₂ of the transitions between bands is already over 1 at 0.3 eV, the lowest energy that is looked at, so no onset is given. A clear window, in which it stays under 1 just above the plasmon, is looked for only where the plasmon lies under 5 eV.", "At 633 nm, by axis, ε is 3.6 + 24i across c and −9.9 + 26i along c. Depending on the polarisation, it reflects 55% across c and 66% along c, a contrast of 11 points.", "The absorption of a small sphere of it in water has no strong, clear peak between 0.5 and 5 eV, but rises to 61 μm² per μm³ by 5 eV. The sphere's plasmon needs ε₁ near −3.5 and a small ε₂.", "From 0.3 eV, the lowest energy that is looked at, to 0.36 eV the crystal is hyperbolic: ε₁ is negative for one polarisation and positive for another, and in both larger in size than ε₂. The loss matters least at 0.31 eV, where ε is 67 + 62i across c and −133 + 86i along c. Its upper end is set by the positive ε₁, and just beyond it ε is 67 + 68i across c."]}, "run_times": {"this_property": ["r²SCAN single point with independent-particle optics (9 atoms, 432 k-points, 150 bands, k·p interpolation between the k-points): 2.7 min on 4 vCPUs (Intel Xeon)."]}}